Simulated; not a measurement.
{"formula": "BaAg3S3", "space_group": "P6_3/m", "property": "optical response and colour of a metal", "method": {"name": "r²SCAN+rVV10", "program": "dft", "known_error": "In our tests on 21 metals, its reflectance near 633 nm missed the measured one by 4 percentage points in the median, but by 19 to 28 in copper, TiN and AuAl₂, and in an earlier test by 38 in VN."}, "notes": ["The spectrum is that of independent particles, without local fields or spin–orbit coupling. The free electrons' damping isn't calculated, but taken as 0.1 eV. The transitions between bands are smeared by 0.1 eV, and their lifetimes, which would smooth peaks and dips, are left out.", "A reflectance is a flat surface's at normal incidence, and the colour is that of its mirror reflection in daylight. They and ε are means over polarisations. The film is free-standing and has that mean ε, and the sunlight is AM1.5G. The sphere is far smaller than the wavelength, and a value for a range is a mean over photon energy. The dip is the lowest clear local minimum from 390 to 750 nm, and its place is only rough.", "r²SCAN+rVV10 puts the filled d bands of Ag too high, so any transitions from them begin too low, in a true metal by some tenths of an eV.", "The lowest plasmon is taken as the first energy at which ε₁ rises through zero with an ε₂ under 2, or under 5 if that zero is sharp. The strongest peak of energy loss can lie far higher."], "structure": {"cell": {"a": 9.904, "c": 4.186}, "sites": [["Ag", "6h", 0.3314, 0.0348, 0.25], ["Ba", "2c", "1/3", "2/3", 0.25], ["S", "6h", 0.4132, 0.3105, 0.25]], "relaxed_in": "r²SCAN+rVV10", "starting_structure": "a calculated one from the Alexandria database"}, "values": {"unscreened_plasma_energy_of_free_electrons_eV": 2.1, "least_unscreened_plasma_energy_over_polarisations_eV": 1.1, "polarisation_of_plasmon_and_onset": "along c", "lowest_plasmon_eV": 1.71, "interband_onset_eV": null, "width_of_clear_window_above_plasmon_eV": 1.61, "reflectance_percent": {"450 nm": 15, "550 nm": 11, "633 nm": 7, "650 nm": 7}, "permittivity_at_633_nm": {"ε1": 2.8, "ε2": 0.49}, "dip_in_reflectance": {"wavelength_nm": 650, "reflectance_percent": 7}, "interband_ε2": {"0.5 eV": 13, "0.75 eV": 10, "1 eV": 7.3, "1.25 eV": 2.4, "1.5 eV": 0.52, "2 eV": 0.37, "3 eV": 0.23, "5 eV": 8.7}, "colour_CIELAB": {"L*": 39, "a*": -3, "b*": -12, "C*": 12}, "sunlight_absorbed_by_an_opaque_piece_percent": 73, "daylight_through_a_10_nm_film_percent": 93, "width_of_hyperbolic_range_eV": 0.14, "absorption_of_a_small_sphere_in_water_um2_per_um3": {"400 to 700 nm": 1.9, "700 to 1350 nm": 19}, "mean_interband_ε2_from_800_to_2500_nm": 6.3}, "ground_state": {"method": "r²SCAN+rVV10", "program": "dft", "energy_above_hull_meV_per_atom": 123, "magnetic_order": "none"}, "notes_on_the_results": {"notes": ["The free electrons' plasma energy is 2.10 eV (1.1 across c and 3.3 along c). The plasmon is given for light polarised along c, where the crystal conducts best. With the transitions between bands, the lowest plasmon lies at 1.71 eV, where that polarisation's ε₁ rises through zero and ε₂, with the free electrons' part, is 0.99. By axis, the lowest plasmons are: 1.36 eV (a zero at 0.60 eV is too damped) across c and 1.71 eV along c.", "Up to 8 eV, the mean ε₂ of the transitions between bands has a local peak of 8.8 at 4.9 eV. For light polarised along c, the ε₂ of the transitions between bands is already over 1 at 0.3 eV, the lowest energy that is looked at, so no onset is given. But it falls under 1 higher up. Counting only energies below 5 eV, it stays there longest from 1.33 eV, and that stretch ends at 3.32 eV. It stays under 1 from the plasmon up to 3.32 eV, which is a clear window of 1.61 eV.", "At 633 nm, depending on the polarisation, it reflects 10% across c and 1% along c, a contrast of 8 points by the unrounded values.", "Between 0.5 and 5 eV, a small sphere of it in water absorbs with its most prominent peak at 1.42 eV, where its cross-section for each volume is 65 μm² per μm³ and ε is −3.4 + 0.82i for the polarisation that absorbs most. The sphere's plasmon needs ε₁ near −3.5 and a small ε₂.", "From 1.45 eV to 1.59 eV the crystal is hyperbolic: ε₁ is negative for one polarisation and positive for another, and in both larger in size than ε₂. The loss matters least at 1.51 eV, where ε is 1.6 + 0.57i across c and −1.8 + 0.74i along c. Its lower end is set by the positive ε₁, and just beyond it ε is 0.84 + 0.87i across c. Its upper end is set by the negative ε₁, and just beyond it ε is −0.80 + 0.89i along c."]}, "run_times": {"this_property": ["r²SCAN+rVV10 single point with independent-particle optics (14 atoms, 275 k-points, 194 bands, k·p interpolation between the k-points): 57 s on 16 vCPUs (Intel Xeon)."]}}